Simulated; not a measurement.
{"formula": "Fe2P", "space_group": "P-62m", "property": "relaxed structure and ground state", "method": {"name": "r²SCAN+D3", "program": "dft", "in_general": "The crystal is relaxed with density functional theory in a plane-wave PAW code, using r²SCAN+D3, with spin. That is r²SCAN, a meta-GGA functional, with the D3(BJ) correction for dispersion forces. DFT starts from a learned potential's guess (PET-MAD or PET-OMat) where that lies near the starting structure, and from the starting structure too where the guess goes far. A few collinear magnetic orders are tried wherever a moment survives, and the relaxation keeps the starting symmetry unless such an order lowers it. All this is at 0 K, for perfectly ordered crystals, without zero-point energy, spin–orbit coupling or a Hubbard U. D3 adds an attraction between pairs of atoms, whose strength goes by their elements and their numbers of neighbours. It is used with Becke–Johnson damping and without its three-body term. D4 has one, but its pair terms differ too, since they depend on charges and have other fitted numbers. In the binding between layers, chains or molecules, that difference outweighed the triples in about half of 38 crystals that we compared. For some elements the pairs' strength can change abruptly with the number of neighbours, which put steps of up to 75 meV per atom in the energies of their measured crystals as we scaled the cells. Such steps turned up with Cr, Mn, Fe, Co, Ni, Ge, Mo, Tc, Ru, Pd, In, Sn, W, Re, Tl and Pb, though seldom with some of them.", "caveats": ["In our tests, without D3, r²SCAN made most magnetic metals' net moments too large, a few by over half. A weak moment can be several times too large, and even a large one may not be real.", "r²SCAN puts the magnetic metals Cr, Fe and Co too low in energy beside many of their compounds, so one that has been made can seem unstable, most of all where that element is among its competing phases. In our tests, the formation energies of CoSb, Co₂P, Zr₂Co, HfCo₂, FeGe, FeSi and Cr₃Si lay about 0.1 to 0.2 eV per atom above measured ones, but those of Pt's alloys with Cr or Fe (CrPt₃, FePt, FePt₃ and Fe₃Pt) lay about as far below."]}, "notes": ["r²SCAN puts the magnetic metals Cr, Fe and Co too low in energy beside many of their compounds, so one that has been made can seem unstable, most of all where that element is among its competing phases. In our tests, the formation energies of CoSb, Co₂P, Zr₂Co, HfCo₂, FeGe, FeSi and Cr₃Si lay about 0.1 to 0.2 eV per atom above measured ones, but those of Pt's alloys with Cr or Fe (CrPt₃, FePt, FePt₃ and Fe₃Pt) lay about as far below.", "In our tests, without D3, r²SCAN made most magnetic metals' net moments too large, a few by over half. A weak moment can be several times too large, and even a large one may not be real.", "The dispersion term of r²SCAN+D3 can change abruptly with an atom's number of neighbours. As we scaled measured crystals' cells, this put steps of up to 43 meV per atom in the energies of some with Fe. We didn't check this crystal or its elements' references for such a step. One could make its cell and energy wrong."], "caution": "Some of these results are doubtful; see the notes after them.", "structure": {"cell": {"a": 5.759, "c": 3.384}, "sites": [["Fe", "3f", 0.4129, 0, 0], ["Fe", "3g", 0.743, 0, 0.5], ["P", "1a", 0, 0, 0], ["P", "2d", "1/3", "2/3", 0.5]], "relaxed_in": "r²SCAN+D3", "starting_structure": "a measured one from the Crystallography Open Database", "before_relaxation": {"space_group": "P-62m", "cell": {"a": 5.868, "c": 3.458}, "sites": [["Fe", "3f", 0.404, 0, 0], ["Fe", "3g", 0.745, 0, 0.5], ["P", "1a", 0, 0, 0], ["P", "2d", "1/3", "2/3", 0.5]]}}, "values": {"volume_Å3_per_atom": 10.8, "density_g_per_cm3": 7.31, "formation_energy_eV_per_atom": -0.358, "band_gap_eV": 0.0, "magnetic_order": "ferromagnetic", "net_spin_moment_μB_per_formula_unit": 3.12, "largest_atomic_spin_moment_μB": 2.43}, "measured": ["Measured at 295 K: a = 5.868 Å and c = 3.458 Å (Fujii et al., Journal of the Physical Society of Japan, 1979; COD 9012615). The relaxed volume is 5.7% smaller. In the measured cell, the relaxed fractional coordinates put every atom within 0.06 Å of its measured place."], "notes_on_the_results": {"notes": ["Relaxed Fe₂P: space group P-62m, 9 atoms in the primitive cell, 10.80 Å³ per atom, 7.31 g/cm³", "Neighbours: Fe1 has 5 P (1 at 2.38 and 4 at 2.42 Å) and 6 Fe (2 at 2.54 and 4 at 2.68 Å). Fe2 has 4 P (2 at 2.17 and 2 at 2.25 Å) and 8 Fe (2 at 2.54, 2 at 2.56 and 4 at 2.68 Å) [FeP₄ tetrahedron, angles 98 to 115°]. P1 has 9 Fe (6 at 2.25 and 3 at 2.38 Å) [PFe₉ tricapped trigonal prism]. P2 has 9 Fe (3 at 2.17 and 6 at 2.42 Å) [PFe₉ tricapped trigonal prism].", "Formation energy: −0.358 eV per atom, from ferromagnetic bcc Fe (space group Im-3m) and black P (space group Cmce; measured enthalpies usually start from red P or else from white P, which lies higher).", "Magnetism: ferromagnetic, with a net moment of 3.12 μB per formula unit (μ₀M = 1.121 T). The moments within atomic spheres, whose radii are about 0.4 of each atom's shortest bond and so grow with it, are Fe1 2.43, Fe2 0.84, P1 −0.05, P2 −0.05 μB.", "This is the lowest state found from 15 collinear starts. On the structure relaxed from parallel spins, rougher runs with fewer k-points give the states these energies in meV per Fe, by the share of pairs that are opposed: parallel, 0; none of Fe1–Fe2 at 2.54 Å, 2/3 of Fe2–Fe2 at 2.56 Å, none of Fe1–Fe1 at 3.38 Å and none at 4.12 Å, +53; none of Fe1–Fe2 at 2.54 Å, 2/3 of Fe2–Fe2 at 2.56 Å, none of Fe1–Fe1 at 3.38 Å and 2/3 at 4.12 Å, +58; all of Fe1–Fe2 at 2.54 Å, none of Fe2–Fe2 at 2.56 Å, none of Fe1–Fe1 at 3.38 Å and none at 4.12 Å, +157. With each relaxed and with the full k-points, the best other state lies 42 meV per Fe higher. The list leaves out further states, from +84 up.", "By our own fit to the orders' energies, the couplings compete. So a non-collinear order, which this search leaves out, may be lower.", "Band gap (r²SCAN+D3): none, so it is a metal. The density of states at the Fermi level, averaged over about 0.1 eV, is 0.43 per eV per atom. Its spin polarisation is 67%, in favour of the minority spin."], "on_the_method": {"caveats": ["By our own fit to the orders' energies, the couplings compete. So a non-collinear order, which this search leaves out, may be lower."]}}, "run_times": {"this_calculation": ["r²SCAN+D3 single point, 11 runs (9 atoms): from 7 s (112 k-points, spin-polarised) to 1.7 min (360 k-points, spin-polarised, light settings) on 4 vCPUs, summing to 6.2 min.", "r²SCAN+D3 single point, 5 runs (spin-polarised): from 9 s (18 atoms, 180 k-points, light settings) to 59 s (18 atoms, 6×6×6 k-mesh, light settings) on 16 vCPUs, summing to 2.1 min.", "r²SCAN+D3 relaxation, 4 runs (spin-polarised): from 22 s (18 atoms, 210 k-points, 7 steps) to 92 s (18 atoms, 294 k-points, 6 steps) on 16 vCPUs, summing to 3.3 min.", "r²SCAN+D3 single point, 2 runs (9 atoms, 396 k-points, spin-polarised, light settings): 2.1 to 4.8 min each on 4 vCPUs.", "r²SCAN+D3 single point, 2 runs (18 atoms, 198 k-points, spin-polarised, light settings): 2.8 to 3.5 min each on 16 vCPUs (Intel Xeon).", "r²SCAN+D3 single point with band energies (9 atoms, 1,215 k-points, bands at 204 k-points, spin-polarised): 24 s on 16 vCPUs (AMD EPYC).", "s-dftd3, D3 dispersion energies at several volumes (9 atoms): 2 s on 4 vCPUs (AMD EPYC).", "Together these used 4.1 vCPU-hours."]}}